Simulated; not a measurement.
{"formula": "Ti3Bi", "space_group": "Cmcm", "property": "electric field gradients and quadrupole couplings", "method": {"name": "r²SCAN", "program": "dft", "known_error": "In our tests on 74 crystals, none a known magnet or with a U, 83 quadrupole couplings lay typically 10% from the measured ones, but small ones can be far off, and in four salts with nearly degenerate d orbitals Fe's Mössbauer splittings were mostly 1.6 to 3 times too large."}, "notes": ["The gradients are for atoms at rest. Vzz is the tensor's principal value of largest size. A coupling is the size of eQVzz/h, for the isotope's tabulated quadrupole moment Q (Stone, IAEA, INDC(NDS)-0833, 2021, and for Bi arXiv:2503.19488). A site's number counts its element's sites in the structure's order. The gradients are calculated with harder PAW data than usual, which can change the gradients at elements other than Bi by about a tenth.", "Spin–orbit coupling is left out, which can move the gradients at and beside Bi. In our tests it moved some heavy elements' by next to nothing, and Bi's in Bi₂Se₃ by over half.", "The remaining notes are on the crystal's structure and ground state.", "r²SCAN can give a metal moments that are too large, or that the real one lacks, and can choose the wrong order."], "caution": "Some of these results are doubtful; see the notes after them.", "structure": {"cell": {"a": 6.249, "b": 9.967, "c": 4.819}, "sites": [["Ti", "4c", 0, 0.1283, 0.25], ["Ti", "8g", 0.2412, 0.4098, 0.25], ["Bi", "4c", 0, 0.6695, 0.25]], "relaxed_in": "r²SCAN", "starting_structure": "a calculated one from the Open Quantum Materials Database"}, "values": {"sites": {"Ti1": {"Vzz_1e21_V_per_m2": 1.83, "asymmetry": 0.14, "isotope": "49Ti", "quadrupole_coupling_size_MHz": 11.0, "highest_NQR_line_MHz": 2.34}, "Ti2": {"Vzz_1e21_V_per_m2": 4.61, "asymmetry": 0.63, "isotope": "49Ti", "quadrupole_coupling_size_MHz": 27.5, "highest_NQR_line_MHz": 5.65}, "Bi": {"Vzz_1e21_V_per_m2": 7.02, "asymmetry": 0.23, "Vzz_axis": "towards a neighbouring Ti", "isotope": "209Bi", "quadrupole_coupling_size_MHz": 71.6, "highest_NQR_line_MHz": 11.9}}}, "ground_state": {"method": "r²SCAN", "program": "dft", "energy_above_hull_meV_per_atom": 26, "magnetic_order": "antiferromagnetic"}, "notes_on_the_results": {"notes": ["By Löwdin's projections, Bi's p orbital along the axis of Vzz holds 1.30 electrons, and the two across it 1.31 each on average. These counts move charge from anions to cations, so they compare only between sites with like neighbours, and to about 0.03 electron. In our tests an imbalance of under 0.2 electron followed the gradient poorly.", "At Ti1 and Ti2, a coarser mesh of k-points may change the gradient by up to a quarter, or by 0.04 × 10²¹ V/m² where it is small.", "The gradients are those of the magnetic state, whose order, uneven filling of the orbitals or slight distortion can give a site a gradient or an asymmetry that the structure's symmetry forbids. Where it makes a site's atoms differ, the largest is given. Vzz runs from +3.39 to +4.61 at Ti2. An NQR line leaves out the hyperfine field of that order, which would split it.", "The remaining notes are on the crystal's structure and ground state.", "The crystal lies 26 meV per atom above another structure of this formula, one from our own calculations in space group C2/m.", "In its magnetic order, a distortion strains the crystal by up to 1.1% and shifts atoms by up to 0.05 Å, which is averaged out in the structure that is given."]}, "run_times": {"this_property": ["r²SCAN single point with electric field gradients, 2 runs (16 atoms, spin-polarised, 800 eV cutoff): 4.7 min (280 k-points) and 8.7 min (630 k-points) on 16 vCPUs (Intel Xeon).", "r²SCAN single point (16 atoms, 280 k-points, spin-polarised): 4.0 min on 16 vCPUs (Intel Xeon).", "Together these used 4.6 vCPU-hours."]}}